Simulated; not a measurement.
{"formula": "SrNi2In", "space_group": "Pmma", "property": "orbital make-up of the electronic states", "method": {"name": "r²SCAN, with Löwdin's projections of the states", "program": "our DFT code", "known_error": "In our tests on 61 crystals, our DFT code and VASP agreed within 0.05 eV on a centre and 1 point on a share nine times in ten, but another choice of orbitals often changes a share by 10 to 60% of itself, and typically moves a centre by 0.1 eV, or by 0.3 for an early metal's d and 0.7 for a metal's p."}, "notes": ["Our DFT code projects the states on free atoms' orbitals, made orthogonal by Löwdin's method, and our own script averages over energy, so counts and shares are approximate.", "A shell's centre is the mean energy of the middle 80% of its filled states, over all its element's atoms, and its marks are the means around their 10% and 90% points. Its count includes its share of the bonds, so a formally empty shell has one too.", "Energies are from the Fermi level, and states are counted down to −12 eV, or −17 for In 5s and In 5p. A shell may have gaps between its marks, so its centre is a mean and needn't be a level. Weight in a distant band can pull a mark far out, and the centre too.", "Densities of states are of both spins, and are converged to about 5%, except beside narrow peaks and in dips. Those at the Fermi level are averaged over about 0.1 eV, so beside a steep edge they take in its tail.", "The rest of the states lies in shells that aren't named, such as most elements' outer s, or in no orbital, as between the atoms. Most metals' empty p shells aren't projected on, so their neighbours' counts and shares take in part of that weight.", "The empty d shell of Sr is projected on for the shares, and not for the counts.", "The d shell of Sr is wide enough to take in part of the neighbours' states, so its weight at the Fermi level can be too high.", "These states are calculated without spin–orbit coupling, which would split In 5p."], "caution": "The crystal's structure or ground state is in some doubt; see the notes after the results.", "values": {"filled_shells": {"Ni 3d": {"electrons_per_atom": 8.9, "centre_eV": -1.59, "lower_mark_eV": -2.8, "upper_mark_eV": -0.6}, "In 5s": {"electrons_per_atom": 1.5, "centre_eV": -5.69, "lower_mark_eV": -7.3, "upper_mark_eV": -2.3}, "In 5p": {"electrons_per_atom": 2.6, "centre_eV": -2.2, "lower_mark_eV": -4.6, "upper_mark_eV": -0.4}}, "states_at_the_fermi_level_per_eV_per_atom": 0.74, "mean_states_per_eV_per_atom_in_ranges_from_the_fermi_level": {"−1.5 to 0 eV": 1.56, "−0.3 to 0 eV": 0.81, "0 to 0.3 eV": 0.64, "0 to 1.5 eV": 0.57}, "shares_at_the_fermi_level_percent": {"Ni 3d": 58, "In 5p": 19, "Sr 4d": 12, "In 5s": 1, "the rest": 9}, "states_at_the_fermi_level_per_eV_per_atom_of_its_element": {"Sr 4d": 0.37, "Ni 3d": 0.86, "In 5s": 0.044, "In 5p": 0.57}}, "structure": {"cell": {"a": 5.293, "b": 4.052, "c": 7.425}, "sites": [["Sr", "2e", 0.25, 0, 0.2991], ["Ni", "2b", 0, 0.5, 0], ["Ni", "2e", 0.25, 0, 0.9172], ["In", "2f", 0.25, 0.5, 0.6919]], "relaxed_in": "r²SCAN", "starting_structure": "a calculated one from the Open Quantum Materials Database"}, "ground_state": {"method": "r²SCAN", "program": "our DFT code", "energy_above_hull_meV_per_atom": 79, "magnetic_order": "ferromagnetic", "kind_of_order_is_decided_in_this_method": false}, "notes_on_the_results": {"notes": ["Within 1.5 eV of the Fermi level the density of states, per eV and atom and averaged over about 0.1 eV, is highest (2.61) at −0.75 eV. It stays above half of that from −1.18 to −0.48 eV. Within 1.5 eV of the Fermi level it is lowest (0.51) at +1.25 eV.", "The remaining notes are on the crystal's structure and ground state.", "The magnetic order is undecided, since the lowest states are too close to rank with confidence. DFT often gives a metal weak moments that the real one lacks, so this one's may not be real."]}, "run_times": {"this_property": ["Our DFT code, r²SCAN single point with density of states, 2 runs (8 atoms, 315 k-points, 1,872-point k-mesh for the density of states, spin-polarised): 51 to 68 s each on 16 vCPUs (AMD EPYC).", "Of these, the runs added for the analysis of the shells (methods run: r²SCAN) used 14 vCPU-minutes.", "Of these, the runs added for the analysis of the Fermi level (methods run: r²SCAN) used 18 vCPU-minutes.", "A calculation may also rest on runs that weren't added for it."]}}